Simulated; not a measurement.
{"material": "Al0.67Sc0.33N with Gd on 8.33% of the cation sites, stress-free", "series": ["Wurtzites with 4 Gd on cation sites, in a cell of 48 formula units, stress-free: the host changes", "Al0.67Sc0.33N with 4 X on cation sites, in a cell of 48 formula units, stress-free: the element X changes", "Al0.67Sc0.33N with n Gd on cation sites, in a cell of 48 formula units, stress-free: the number n changes"], "method": "Plane-wave PAW DFT in our DFT code, with static nuclei, in a neutral periodic cell of 48 formula units, Al28Sc16Gd4N48. Structures were searched with the learned potential PET-MAD, which also proposed the steps, and relaxed on r²SCAN+rVV10's forces at the k-point (¼, ¼, ¼). Values in r²SCAN, PBEsol and LDA are each relaxed again in that functional, on its own lattice, and HSE06's are single points on the r²SCAN+rVV10 structures. Energies, gaps and charges are taken on four k-points that include Γ, after a search for lower electronic states, which also tries spin in the main method, and in the others if the gap is narrow. A gap is between the last filled and the first empty level there, a defect's included. The smooth cutoff is centred at 570 eV, or 510 eV in HSE06. The cell's size and c/a are free, and it keeps its hexagonal shape. The cations are in one fixed quasi-random arrangement. The 4f shell of Gd is held in the core. Coordinations are Hoppe's effective ones, with their weighted bond lengths. The dopants' and vacancies' sites aren't searched again in the reversed state, so it can differ in energy. Uniform reversal is a climbing elastic band on which the columns of atoms along c are held in step. The atoms are otherwise free. A barrier is its top over the starting state. That top wasn't tested for a second unstable direction, so a lower way may lie beside it. The polarisation is half the charge that a reversal moves along c, by Berry phases. Those phases, and the images' and the reversed state's energies, are at (¼, ¼, ¼). The steepest slope is the field along c at which the band's own path would run downhill throughout. Nothing is relaxed in a field, so it only estimates the intrinsic coercive field. Real films switch by nuclei and moving walls, at lower fields. The free path holds no atoms, and its barrier depends on the cell's size. It was searched with PET-MAD, on which its way between the saddles rests. The other methods have only the saddle that is highest in the main one.", "known_errors": ["The checks against measurements give mean differences, for r²SCAN+rVV10 unless another method is named. Our marks were set beforehand. A value's is in brackets, and changes between compositions or stresses have to be within 50% of their size, with 80% going the right way.", "The polarisation, against the remanent one of AlScN, AlBN, AlYN, AlGdN, GaScN and ZnMgO films: 7% off on 15 values (mark 10%); the changes are 37% off; 6 of 6 go the right way. This met our marks.", "The steepest slope of a uniform reversal's energy against its polarisation, in stress-free cells, against alloy films' coercive fields: 4.0 times as large on 9 values (mark 50%). This missed our marks. In clamped AlScN it's 6 times. Films switch by nuclei and moving walls.", "That slope's relative changes, against those of coercive fields: the changes are 39% off; 12 of 14 go the right way. This met our marks.", "Barriers have no measured values. Other dopants weren't checked, nor the effects of vacancies.", "VASP's r²SCAN+rVV10 differs by 1% on 6 barriers (of 228 meV per formula unit on average).", "In undoped crystals, on 24 barriers (of 409 meV per formula unit on average), the differences from the RPA are 3% for r²SCAN+rVV10, 4% for r²SCAN, 8% for PBEsol, 4% for LDA and 2% for HSE06.", "The free path is searched twice, the second time harder, and the lower sound one is kept. ", "Our DFT code warns that the Berry phases' mesh is coarse, but 2×2×4 k-points changed 7 polarisations by 0.2% at most.", "Another quasi-random arrangement of the dopants changed 12 uniform barriers by 4% on average, and 19 meV per formula unit at most."], "starting_state": {"r²SCAN+rVV10": {"a_A": 3.326, "c_A": 5.044, "c_over_a": 1.516, "mean_u": 0.3985, "least_and_most_buckling_of_a_column_A": [0.24, 0.66], "volume_per_cation_site_A3": 24.17, "by_element": {"Al": {"coordination": 4.0, "bond_A": 1.916, "bader_charge_e": 2.49}, "Sc": {"coordination": 4.0, "bond_A": 2.088, "bader_charge_e": 1.88}, "Gd": {"coordination": 4.1, "bond_A": 2.243, "bader_charge_e": 1.85}, "N": {"coordination": 3.7, "bond_A": 1.971, "bader_charge_e": -2.23}}}, "gap_eV": {"r²SCAN+rVV10": 3.39, "HSE06": 4.22}}, "uniform_reversal": {"by the layered hexagonal structure": {"motion": "Each buckled layer flattens, and buckles the other way.", "barrier_meV_per_formula_unit": {"r²SCAN+rVV10": 106.2, "r²SCAN": 115.6, "PBEsol": 72.6, "LDA": 67.3, "HSE06": 104.6}, "polarisation_uC_per_cm2": {"r²SCAN+rVV10": 102.5, "r²SCAN": 103.4, "PBEsol": 100.3, "LDA": 100.4}, "steepest_slope_as_a_field_there_and_back_MV_per_cm": {"r²SCAN+rVV10": [13.9, 14.1], "r²SCAN": [14.8, 15.0], "PBEsol": [10.2, 10.4], "LDA": [9.8, 10.0]}, "reversed_state's_energy_meV_per_formula_unit": {"r²SCAN+rVV10": 5.1, "r²SCAN": 4.9, "PBEsol": 4.7, "LDA": 5.2}, "r²SCAN+rVV10": {"anions'_mean_travel_against_the_cations_A": 1.023, "effective_charge_of_an_anion_over_that_travel_e": -3.02, "images": {"charge_switched_uC_per_cm2": [0.0, 6.3, 14.7, 26.8, 44.6, 70.3, 110.5, 138.8, 161.6, 177.7, 189.5, 198.3, 205.0], "energy_meV_per_formula_unit": [0.0, 5.6, 21.5, 46.7, 76.1, 98.5, 105.3, 100.3, 80.0, 53.1, 28.1, 11.2, 5.1], "largest_force_left_eV_per_A": 0.07}}, "top": {"r²SCAN+rVV10": {"a_A": 3.489, "c_A": 4.402, "c_over_a": 1.262, "mean_u": 0.5071, "least_and_most_buckling_of_a_column_A": [-0.05, -0.01], "volume_per_cation_site_A3": 23.2, "by_element": {"Al": {"coordination": 4.3, "bond_A": 1.981, "bader_charge_e": 2.5}, "Sc": {"coordination": 4.7, "bond_A": 2.123, "bader_charge_e": 1.88}, "Gd": {"coordination": 4.9, "bond_A": 2.258, "bader_charge_e": 1.84}, "N": {"coordination": 4.3, "bond_A": 2.037, "bader_charge_e": -2.24}}}, "gap_eV": {"r²SCAN+rVV10": 1.49, "HSE06": 2.26}}}}, "lowest_free_path_found": {"search": "PET-MAD relaxed 10 paths, towards 1 reversed state. The one that was kept, by its r²SCAN+rVV10 top, began as the route by the layered hexagonal structure, taken by single columns. It has 16 high summits in PET-MAD, of which r²SCAN+rVV10 refined 1.", "barrier_meV_per_formula_unit": {"r²SCAN+rVV10": 62.6, "r²SCAN": 61.5, "PBEsol": 56.9, "LDA": 57.1, "HSE06": 60.0}, "r²SCAN+rVV10": {"barrier_eV_per_cell": 3.0, "barrier_over_the_lowest_uniform_one": 0.59, "columns_at_the_top": {"under a fifth of the way": 5, "on their way": 3, "over four fifths of the way": 16}}, "top": {"r²SCAN+rVV10": {"a_A": 3.363, "c_A": 4.953, "c_over_a": 1.473, "mean_u": 0.5433, "least_and_most_buckling_of_a_column_A": [-0.6, 0.59], "volume_per_cation_site_A3": 24.26, "by_element": {"Al": {"coordination": 3.9, "bond_A": 1.914, "bader_charge_e": 2.49}, "Sc": {"coordination": 4.0, "bond_A": 2.093, "bader_charge_e": 1.88}, "Gd": {"coordination": 4.2, "bond_A": 2.256, "bader_charge_e": 1.86}, "N": {"coordination": 3.6, "bond_A": 1.971, "bader_charge_e": -2.23}}}, "gap_eV": {"r²SCAN+rVV10": 2.68, "HSE06": 3.46}}}, "changes": {"from": "AlN with Sc on 33.3% of the cation sites, stress-free", "the barrier to uniform reversal by the layered hexagonal structure, in meV per formula unit": {"r²SCAN+rVV10": 24.4, "r²SCAN": 24.4, "PBEsol": 19.9, "LDA": 21.3, "HSE06": 24.3, "methods_agree_on_the_sign": "yes"}, "the barrier on the lowest free path found, in meV per formula unit": {"r²SCAN+rVV10": 2.6, "r²SCAN": 3.4, "PBEsol": 0.0, "LDA": 0.3, "HSE06": 3.1, "methods_agree_on_the_sign": "too close to tell"}, "the polarisation that reverses by the layered hexagonal structure, in μC/cm²": {"r²SCAN+rVV10": -8.0, "r²SCAN": -7.9, "PBEsol": -8.1, "LDA": -8.2, "methods_agree_on_the_sign": "yes"}}, "r²SCAN+rVV10_structure_at_the_top_by_the_layered_hexagonal_structure": {"cell_A": [[10.466, 0.0, 0.0], [0.0, 12.085, 0.0], [0.0, 0.0, 8.804]], "fractional_positions": {"Al": "0.9986 0.0056 0.9738; 0.1620 0.2373 0.9823; 0.9998 0.1550 0.2300; 0.9956 0.0012 0.4711; 0.1612 0.2387 0.4638; 0.9959 0.1513 0.7156; 0.1621 0.9262 0.2260; 0.9941 0.4960 0.4675; 0.9918 0.6731 0.7182; 0.1588 0.9227 0.7191; 0.3338 0.1648 0.2245; 0.5013 0.4109 0.2312; 0.5057 0.2458 0.4682; 0.3370 0.4985 0.9782; 0.5006 0.7586 0.9670; 0.5019 0.9235 0.2260; 0.5050 0.7603 0.4787; 0.5040 0.9196 0.7191; 0.8409 0.2331 0.9791; 0.6680 0.1607 0.2332; 0.6668 0.9998 0.4712; 0.8349 0.2323 0.4669; 0.6703 0.1566 0.7132; 0.8318 0.9296 0.2320; 0.6657 0.5044 0.4674; 0.8270 0.7615 0.4807; 0.6669 0.6805 0.7115; 0.8330 0.9257 0.7111", "Sc": "0.1715 0.4027 0.2243; 0.0024 0.4957 0.9788; 0.1651 0.7586 0.9670; 0.1647 0.7584 0.4795; 0.3287 0.9978 0.9753; 0.5045 0.2473 0.9802; 0.3347 0.0000 0.4704; 0.3332 0.1635 0.7213; 0.5055 0.4143 0.7137; 0.3419 0.6745 0.2219; 0.3385 0.5002 0.4664; 0.3422 0.6732 0.7239; 0.6684 0.0015 0.9743; 0.8305 0.3979 0.2298; 0.8299 0.7677 0.9626; 0.6612 0.6813 0.2351", "Gd": "0.1647 0.4072 0.7218; 0.9932 0.6742 0.2282; 0.8283 0.4029 0.7184; 0.6663 0.5088 0.9774", "N": "0.9980 0.9980 0.2324; 0.1644 0.2281 0.2286; 0.0003 0.1602 0.4702; 0.1561 0.4050 0.4654; 0.9970 0.9961 0.7207; 0.1509 0.2234 0.7268; 0.0013 0.1617 0.9841; 0.1777 0.4055 0.9857; 0.9988 0.4895 0.2311; 0.1765 0.7700 0.2261; 0.9850 0.6655 0.4904; 0.1541 0.9283 0.4764; 0.9952 0.5162 0.7205; 0.1570 0.7611 0.7236; 0.9940 0.6699 0.9615; 0.1512 0.9279 0.9765; 0.3343 0.0026 0.2277; 0.5027 0.2453 0.2350; 0.3349 0.1769 0.4706; 0.5109 0.4076 0.4693; 0.3328 0.9886 0.7242; 0.5173 0.2404 0.7211; 0.3257 0.1700 0.9833; 0.4868 0.4155 0.9845; 0.3445 0.4956 0.2266; 0.4993 0.7706 0.2330; 0.3459 0.6762 0.4773; 0.5114 0.9179 0.4769; 0.3431 0.5039 0.7275; 0.5126 0.7637 0.7205; 0.3457 0.6650 0.9745; 0.4977 0.9118 0.9768; 0.6641 0.0019 0.2342; 0.8352 0.2248 0.2381; 0.6657 0.1613 0.4706; 0.8335 0.4071 0.4659; 0.6655 0.9987 0.7183; 0.8348 0.2159 0.7174; 0.6796 0.1693 0.9840; 0.8442 0.3908 0.9849; 0.6581 0.4991 0.2442; 0.8204 0.7768 0.2359; 0.6661 0.6759 0.4800; 0.8318 0.9258 0.4776; 0.6604 0.5217 0.7070; 0.8296 0.7633 0.7132; 0.6575 0.6902 0.9715; 0.8441 0.9339 0.9762"}}, "run_times": ["one route's r²SCAN+rVV10 relaxations and elastic bands in our DFT code, with starts and steps from PET-MAD (96 atoms): 1,099 s on 8 vCPUs (AMD EPYC).", "a search for paths with PET-MAD, and its r²SCAN+rVV10 saddles in our DFT code, 2 runs (96 atoms): 3,624 to 7,442 s each on 16 vCPUs (AMD EPYC).", "r²SCAN+rVV10 single points in our DFT code, with a search for lower electronic states and Bader charges (96 atoms): 304 s on 16 vCPUs (AMD EPYC).", "the phases, bands and saddle relaxed again in r²SCAN, in our DFT code, with steps from PET-MAD (96 atoms): 402 s on 8 vCPUs (AMD EPYC).", "r²SCAN single points in our DFT code, with a search for lower electronic states (96 atoms): 132 s on 16 vCPUs (AMD EPYC).", "the phases, bands and saddle relaxed again in PBEsol, in our DFT code, with steps from PET-MAD (96 atoms): 896 s on 8 vCPUs (Intel Xeon).", "PBEsol single points in our DFT code, with a search for lower electronic states (96 atoms): 119 s on 16 vCPUs (AMD EPYC).", "the phases, bands and saddle relaxed again in LDA, in our DFT code, with steps from PET-MAD (96 atoms): 369 s on 8 vCPUs (AMD EPYC).", "LDA single points in our DFT code, with a search for lower electronic states (96 atoms): 98 s on 16 vCPUs (AMD EPYC).", "HSE06 single points in our DFT code, with a search for lower electronic states (96 atoms): 51 s on one H200.", "r²SCAN+rVV10 single points in our DFT code, with a search for lower electronic states and Berry phases (96 atoms): 231 s on 16 vCPUs (AMD EPYC).", "r²SCAN single points in our DFT code, with a search for lower electronic states and Berry phases (96 atoms): 470 s on 16 vCPUs (Intel Xeon).", "PBEsol single points in our DFT code, with a search for lower electronic states and Berry phases (96 atoms): 123 s on 16 vCPUs (AMD EPYC).", "LDA single points in our DFT code, with a search for lower electronic states and Berry phases (96 atoms): 184 s on 16 vCPUs (Intel Xeon)."]}